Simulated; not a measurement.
{"formula": "SrCu3Ga2", "space_group": "P6/mmm", "property": "relaxed structure and formation energy", "method": {"name": "r²SCAN", "program": "dft", "known_error": "On alloys and other crystals with few anions or none in our tests, it missed measured formation enthalpies by 0.05 eV per atom and volumes by 1.5% on average. Its competing phases and elements may have used any of our builds. Put on one zero, their energies agreed within 0.13 meV per atom in nine of ten, but about one magnetic run in fifty ended in another state."}, "notes": ["A learned potential took the relaxation's first steps, and DFT finished it. No distortion of lower symmetry was looked for, except any that an order of spins or orbitals brings, so the crystal may be unstable against one.", "The hull is built from a list of measured and predicted phases of these elements, in the same method. Most of those were relaxed by a learned potential and then loosely by DFT, which in a few left the potential's cell as it was.", "In our tests the cohesive energies of 22 transition metals missed by 0.4 eV per atom on average, and a compound carries its elements' errors in proportion.", "The states at the Fermi level are averaged over about 0.1 eV.", "The formation energy is relative to fcc Sr (ferromagnetic in r²SCAN, unlike the real metal; the moments lower that metal by about 8 meV per Sr atom), fcc Cu and α-Ga."], "values": {"formation_energy_eV_per_atom": -0.217, "energy_above_hull_meV_per_atom": 84, "cohesive_energy_eV_per_atom": 3.41, "band_gap_eV": 0.0, "states_at_fermi_level_per_eV_per_atom": 0.51, "unenhanced_sommerfeld_coefficient_mJ_per_K2_per_mol_of_atoms": 1.2, "density_g_per_cm3": 6.8, "volume_Å3_per_atom": 17.0, "magnetic_order": "none", "dimensions_of_bonding": 3, "is_polar": false, "nearest_neighbours_Å": {"Cu–Ga": 2.53, "Sr–Ga": 3.14}, "neighbours": {"Sr": "6 Ga at 3.14 Å, 12 Cu at 3.37 Å and 2 Sr at 3.97 Å", "Cu": "4 Ga at 2.53 Å, 4 Cu at 2.72 Å and 4 Sr at 3.37 Å [icosahedron]", "Ga": "6 Cu at 2.53 Å, 3 Sr at 3.14 Å and 3 Ga at 3.14 Å"}, "lowest_mixture_of_other_formulas": [{"formula": "SrGa2", "space_group": "P6/mmm", "share_of_atoms": 0.5, "formation_energy_eV_per_atom": -0.602, "structure_is_from": "the Materials Project"}, {"formula": "Cu", "share_of_atoms": 0.5}], "energy_above_that_mixture_meV_per_atom": 84}, "structure": {"cell": {"a": 5.446, "c": 3.972}, "sites": [["Sr", "1a", 0, 0, 0], ["Cu", "3g", 0.5, 0, 0.5], ["Ga", "2c", "1/3", "2/3", 0]], "relaxed_in": "r²SCAN", "before_relaxation": {"source": "a calculated one from the Alexandria database", "space_group": "P6/mmm", "cell": {"a": 5.624, "c": 3.892}, "sites": [["Sr", "1a", 0, 0, 0], ["Cu", "3g", 0.5, 0, 0.5], ["Ga", "2c", "1/3", "2/3", 0]]}}, "notes_on_the_results": {"notes": ["Another structure of this formula, one from Alexandria in space group Cmcm, lies 42 meV per atom below the crystal. That structure has a formation energy of −0.258 eV per atom and 17.6 Å³ per atom, and is listed with 12 atoms in its primitive cell. On its own mesh of k-points, that structure's gap is zero in r²SCAN.", "No lower state came from starting with parallel spins."]}, "run_times": {"relaxation_and_ground_state": ["The learned potential PET-MAD, first guess at the structure, which DFT may not use (6 atoms): 12 s on 4 vCPUs (AMD EPYC).", "r²SCAN single point, 5 runs (6 atoms): from 5 s (441 k-points, light settings) to 12 s (441 k-points, spin-polarised, light settings) on 4 vCPUs (Intel Xeon), summing to 46 s.", "r²SCAN relaxation (6 atoms, 490 k-points, 5 steps): 13 s on 4 vCPUs (Intel Xeon).", "r²SCAN single point with band energies (6 atoms, 490 k-points, bands at 185 k-points): 13 s on 4 vCPUs (Intel Xeon).", "Together these used 5.6 vCPU-minutes."]}}